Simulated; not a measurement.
{"formula": "Ba4Ir3O10", "space_group": "P2_1/c", "property": "optical response and colour of a metal", "method": {"name": "r²SCAN", "program": "dft", "known_error": "In our tests on 21 metals, its reflectance near 633 nm missed the measured one by 4 percentage points in the median, but by 19 to 28 in copper, TiN and AuAl₂, and in an earlier test by 38 in VN."}, "notes": ["The spectrum is that of independent particles, without local fields or spin–orbit coupling. The free electrons' damping isn't calculated, but taken as 0.1 eV. The transitions between bands are smeared by 0.1 eV, and their lifetimes, which would smooth peaks and dips, are left out.", "A reflectance is a flat surface's at normal incidence, and the colour is that of its mirror reflection in daylight. They and ε are means over polarisations. The film is free-standing and has that mean ε, and the sunlight is AM1.5G. The sphere is far smaller than the wavelength, and a value for a range is a mean over photon energy. The dip is the lowest clear local minimum from 390 to 750 nm, and its place is only rough.", "These are the figures of the magnetic order that is given, and can change much with that order. The plasma energy and colour can be far off if the moments are false.", "The remaining notes are on the crystal's structure and ground state.", "Without a U, r²SCAN can turn an insulating oxide or halide with moments into a metal.", "r²SCAN can give a metal moments that are too large, or that the real one lacks, and can choose the wrong order."], "caution": "Some of these results are doubtful; see the notes after them.", "structure": {"cell": {"a": 7.274, "b": 13.117, "c": 5.786, "beta": 112.56}, "sites": [["Ba", "4e", 0.0833, 0.1374, 0.5354], ["Ba", "4e", 0.4843, 0.1103, 0.2381], ["Ir", "2a", 0, 0, 0], ["Ir", "4e", 0.2412, 0.6499, 0.6332], ["O", "4e", 0.0741, 0.151, 0.0224], ["O", "4e", 0.2224, 0.5256, 0.8393], ["O", "4e", 0.2114, 0.5416, 0.3662], ["O", "4e", 0.2367, 0.7273, 0.9318], ["O", "4e", 0.4695, 0.1491, 0.7296]], "relaxed_in": "r²SCAN", "starting_structure": "a measured one from the Crystallography Open Database"}, "values": {"unscreened_plasma_energy_of_free_electrons_eV": null, "polarisation_of_plasmon_and_onset": "none, as they are those of the mean ε", "lowest_plasmon_eV": null, "interband_onset_eV": null, "reflectance_percent": {"450 nm": 18, "550 nm": 14, "633 nm": 9, "650 nm": 8}, "permittivity_at_633_nm": {"ε1": 3.4, "ε2": 0.45}, "dip_in_reflectance": {"wavelength_nm": 660, "reflectance_percent": 7}, "interband_ε2": {"0.5 eV": 5.2, "0.75 eV": 3.7, "1 eV": 12, "1.25 eV": 6.9, "1.5 eV": 6.2, "2 eV": 0.41, "3 eV": 2.1, "5 eV": 3.1}, "colour_CIELAB": {"L*": 44, "a*": -6, "b*": -10, "C*": 11}, "sunlight_absorbed_by_an_opaque_piece_percent": 76, "daylight_through_a_10_nm_film_percent": 89, "width_of_hyperbolic_range_eV": 0.05, "absorption_of_a_small_sphere_in_water_um2_per_um3": {"400 to 700 nm": 4.4, "700 to 1350 nm": 12}, "mean_interband_ε2_from_800_to_2500_nm": 7.1}, "ground_state": {"method": "r²SCAN", "program": "dft", "energy_above_hull_meV_per_atom": 0, "magnetic_order": "ferromagnetic", "kind_of_order_is_decided_in_this_method": false}, "notes_on_the_results": {"notes": ["In this method it is a semimetal, whose few free carriers depend on how the Fermi level is smeared. Their plasma energy comes out about 0.6 eV (0.7 along b, 0.6 at 7° from c and 0.3 nearly perpendicular to the bc plane), which is too rough to count as a value, and the plasmon gets none either.", "Up to 8 eV, the mean ε₂ of the transitions between bands has local peaks of 12 at 1.0 eV, 2.7 at 3.5 eV and 7.7 at 6.9 eV. It is already over 1 at 0.3 eV, the lowest energy that is looked at, so no onset is given. But it falls under 1 higher up. Counting only energies below 5 eV, it stays there longest from 1.74 eV, and that stretch ends at 2.45 eV.", "At 633 nm, by axis, ε is 1.9 + 0.52i along b, 2.8 + 0.60i nearly perpendicular to the bc plane and 5.5 + 0.23i at 8° from c. Depending on the polarisation, the reflectance runs from 3 to 16%, a contrast of 13 points.", "Between 0.5 and 5 eV, a small sphere of it in water absorbs with its most prominent peak at 1.66 eV, where its cross-section for each volume is 34 μm² per μm³ and ε is −2.8 + 2.7i for the polarisation that absorbs most. The sphere's plasmon needs ε₁ near −3.5 and a small ε₂.", "From 1.66 eV to 1.71 eV the crystal is hyperbolic: ε₁ is negative for one polarisation and positive for another, and in both larger in size than ε₂. The loss matters least at 1.68 eV, where ε is −2.3 + 2.1i along b and 5.0 + 0.21i at 7° from c. Its lower end is set by the negative ε₁, where ε is −3.0 + 3.0i along b. Its upper end is set by the negative ε₁, where ε is −1.4 + 1.4i along b.", "The remaining notes are on the crystal's structure and ground state.", "The magnetic order is undecided, since the lowest states are too close to rank with confidence.", "Spin–orbit coupling takes the ground state's density of states at the Fermi level from 0.24 to 0.36 per eV per atom.", "Spin–orbit coupling takes the ground state's largest spin moment from 0.21 to 0.08 μB."]}, "run_times": {"this_property": ["r²SCAN single point with independent-particle optics (34 atoms, 192 k-points, 224 empty bands, spin-polarised): 4.0 h on 16 vCPUs (AMD EPYC)."]}}